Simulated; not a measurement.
{"formula": "CaPt2Au3", "space_group": "P6/mmm", "property": "plasma frequency and Fermi velocity", "method": {"name": "r²SCAN", "program": "The DFT code and BoltzTraP2 26.3.1", "known_error": "In our tests on 28 metals, its plasma frequencies missed the measured ones by 13% in the median and were mostly too high, most of all in the magnets Fe and FeSn, at 1.7 and 2.6 times the measured."}, "notes": ["BoltzTraP2 interpolated the bands from 363 irreducible k-points. The sums over the Fermi surface are at 300 K, without spin–orbit coupling. The plasma frequency is Drude's, unscreened. All electrons are taken to have one mean free path λ, which isn't calculated. Correlations that make electrons heavier are left out."], "values": {"plasma_frequency_eV": 5.13, "rms_fermi_velocity_1e5_m_per_s": 8.27, "resistivity_times_mean_free_path_1e-16_ohm_m2": 16.2, "lowest_plasma_frequency_eV": 4.87, "highest_plasma_frequency_eV": 5.62, "resistivity_times_mean_free_path_along_best_axis_1e-16_ohm_m2": 13.9, "resistivity_times_mean_free_path_along_worst_axis_1e-16_ohm_m2": 17.6}, "structure": {"cell": {"a": 5.472, "c": 4.537}, "sites": [["Ca", "1a", 0, 0, 0], ["Pt", "2c", "1/3", "2/3", 0], ["Au", "3g", 0.5, 0, 0.5]], "relaxed_in": "r²SCAN", "starting_structure": "a calculated one from the Alexandria database"}, "ground_state": {"method": "r²SCAN", "program": "dft", "energy_above_hull_meV_per_atom": 79, "magnetic_order": "none"}, "notes_on_the_results": {"notes": ["The plasma frequency is 4.87 eV in the ab plane and 5.62 along c, with a root mean square of 5.13. On their own k-mesh, these sums have 0.29 states per eV and atom at the Fermi level.", "The resistivity times λ is 17.6 × 10⁻¹⁶ Ω m² in the ab plane and 13.9 along c, with a harmonic mean of 16.2."]}, "run_times": {"this_property": ["r²SCAN single point with band energies, 2 runs (6 atoms, 441 k-points): 15 s (bands at 152 k-points) and 21 s (bands at 72 k-points) on 4 vCPUs (Intel Xeon).", "r²SCAN single point with band energies, 3 runs (6 atoms, 441 k-points): from 12 s to 17 s (both of those: bands at 320 k-points) on 16 vCPUs (Intel Xeon), summing to 42 s.", "BoltzTraP2, band interpolation and Boltzmann transport, 3 runs (6 atoms): from 8 s (6 bands, 72 irreducible k-points) to 9 s (5 bands, 363 irreducible k-points) on 4 vCPUs (AMD EPYC), summing to 25 s.", "Together these used 15 vCPU-minutes."]}}